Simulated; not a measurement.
{"formula": "Na2SiO2(OH)2·4H2O", "space_group": "P-1", "property": "band gap under pressure", "method": {"name": "r²SCAN+rVV10, from cells of slightly less and more volume with the shape and atoms relaxed, at 0 K", "program": "dft", "known_error": "In our tests of r²SCAN on nine mostly stiff crystals without moments, the gap's dE/d ln V was on average 1.0 eV from the measured one and its dE/dP 7 meV per GPa, though a soft crystal's error per GPa can be many times that."}, "notes": ["Its molecules, chains or layers are only weakly bound to one another, so the modulus, and any slope per GPa, is rough.", "The remaining notes are on the crystal's structure and ground state.", "The gap in r²SCAN+rVV10 is typically 20 to 30% too narrow, by our tests."], "values": {"gap_slope_with_pressure_meV_per_GPa": 133, "gap_slope_with_log_volume_eV": -4.98, "least_direct_gap_slope_with_log_volume_eV": -4.95, "hydrostatic_bulk_modulus_GPa": 37.3}, "structure": {"cell": {"a": 6.593, "b": 7.843, "c": 8.425, "alpha": 108.71, "beta": 98.05, "gamma": 105.1}, "sites": [["Na", "2i", 0.129, 0.3133, 0.1612], ["Na", "2i", 0.3168, 0.5429, 0.6502], ["H", "2i", 0.0062, 0.8437, 0.2143], ["H", "2i", 0.0703, 0.7697, 0.5797], ["H", "2i", 0.1395, 0.1671, 0.4131], ["H", "2i", 0.1533, 0.469, 0.8915], ["H", "2i", 0.2488, 0.1908, 0.8454], ["H", "2i", 0.2821, 0.9181, 0.4399], ["H", "2i", 0.2912, 0.6869, 0.9879], ["H", "2i", 0.3846, 0.6795, 0.4051], ["H", "2i", 0.422, 0.139, 0.0422], ["H", "2i", 0.4586, 0.68, 0.2385], ["Si", "2i", 0.4699, 0.0359, 0.2667], ["O", "2i", 0.0868, 0.2745, 0.4215], ["O", "2i", 0.1286, 0.2398, 0.8729], ["O", "2i", 0.1722, 0.5959, 0.8868], ["O", "2i", 0.2598, 0.9761, 0.3511], ["O", "2i", 0.3254, 0.8167, 0.5766], ["O", "2i", 0.3847, 0.1541, 0.1551], ["O", "2i", 0.4198, 0.5964, 0.3032], ["O", "2i", 0.4876, 0.1483, 0.857]], "relaxed_in": "r²SCAN+rVV10", "starting_structure": "a calculated one from the Materials Project"}, "ground_state": {"method": "r²SCAN+rVV10", "program": "dft", "energy_above_hull_meV_per_atom": 3, "band_gap_eV": 5.13, "magnetic_order": "none"}, "notes_on_the_results": {"notes": ["With 2% less and more volume (steps of 0.02 in ln V), and the shape and atoms relaxed, the pressure changes by +0.77 and −0.72 GPa, which is a bulk modulus of 37.3 GPa. Each 1% of volume changes a by 0.23%, b by 0.23% and c by 0.47%, and the angles too.", "The r²SCAN+rVV10 gap changes by +100 meV when squeezed and by −100 meV when stretched, so dE/d ln V is −4.98 eV and dE/dP is 133.4 meV per GPa.", "The least direct gap changes by +98 meV when squeezed and by −100 meV when stretched, so its dE/d ln V is −4.95 eV and its dE/dP is 132.6 meV per GPa."]}, "run_times": {"this_property": ["r²SCAN+rVV10 relaxation in a fixed cell, 11 runs (42 atoms, 120 k-points): from 24 s (1 step) to 66 s (6 steps) on 16 vCPUs (AMD EPYC), summing to 8.2 min.", "r²SCAN+rVV10 single point with band energies, 3 runs (42 atoms, 36 k-points, bands at 77 k-points): 16 to 17 s each on 16 vCPUs (AMD EPYC), summing to 50 s.", "Together these used 2.4 vCPU-hours."]}}